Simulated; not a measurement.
{"formula": "BaCuSi2P3", "space_group": "P2_1/m", "property": "point defect", "of": {"defect": "Se on P's site", "site": ["P", "4f", 0.3785, 0.5539, 0.2467]}, "method": {"name": "r²SCAN supercell at one k-point, searched from several starting structures in PBEsol, corrected for its size, and set against HSE06's band edges", "program": "VASP 6.6.1, with our DFT code for the band edges and the permittivity, and pydefect 0.10.1 for the correction", "known_error": "Twenty donors' levels were 0.15 eV from measured ones on average, but the seven deeper than 0.1 eV were 0.4 off and the worst 1.4; formation energies were 0.5 eV off for Schottky and Frenkel pairs, nearly all in halides, and a like calculation of neutral oxygen vacancies was 0.8 eV off."}, "notes": ["Charges from +1 to −1 were calculated, in a supercell of 56 atoms whose images lie 9.5 Å apart. There, at one mean-value k-point, away from Γ, VASP relaxed twelve defect structures with PBEsol, and then, with r²SCAN, the best at each charge that the defect held. A relaxation stops, often at its first step in the second functional, once it is predicted to gain under 4 meV more in the first or 8 meV in the second, and that gain is counted. One that runs out of steps may have up to 50 meV left. The size correction (after Kumagai and Oba) uses a static permittivity of 13.0 to 17.2 by axis. Of two sites it is on the one that is lowest at a charge of +1, by 0.05 eV in PBEsol. Its other charges were started only there, and on another site its levels may differ.", "Only the nearest neighbours are listed, so longer bonds may be left out."], "caution": "Some of these results are doubtful; see the notes after them.", "values": {"host_band_gap_eV": 1.14, "stable_charges": [1, -1], "further_charges_may_be_stable": true, "transition_levels": [{"charges": "+1/-1", "above_valence_band_eV": 1.0, "below_conduction_band_eV": 0.14}], "formation_energy_with_fermi_level_at_valence_band_top_eV": {"+1": 1.1, "-1": 3.09}, "formation_energy_with_fermi_level_in_mid_gap_eV": 1.66, "growth_for_these_energies": {"favours_the_defect": "most", "chemical_potentials_from_elements_at_0_K_eV": {"Se": -2.27, "P": -0.5}, "in_equilibrium_with": ["the phases into which the crystal would decompose, in its place", "solid Cu₄Si from our own calculations", "solid BaSiP₂ from Alexandria", "solid CuSi₂P₃ from Alexandria", "solid BaSe from the Materials Project", "solid Ba₃Si₄P₆ from the Materials Project"]}}, "structure": {"cell": {"a": 4.56, "b": 10.198, "c": 6.97, "beta": 109.24}, "sites": [["Ba", "2e", 0.2207, 0.25, 0.0088], ["Cu", "2e", 0.4138, 0.25, 0.5973], ["Si", "4f", 0.231, 0.559, 0.5274], ["P", "2e", 0.9147, 0.25, 0.3685], ["P", "4f", 0.3785, 0.5539, 0.2467]], "relaxed_in": "r²SCAN", "starting_structure": "a calculated one from the Open Quantum Materials Database"}, "ground_state": {"method": "r²SCAN", "program": "our DFT code", "energy_above_hull_meV_per_atom": 8, "magnetic_order": "none"}, "notes_on_the_results": {"notes": ["Aligned by the mean electrostatic potential, HSE06's valence-band top lies 0.28 eV below r²SCAN's, and its conduction-band bottom 0.07 eV above r²SCAN's, whose gap is 0.78 eV with the supercell's settings. Unless it is said below, a deep level stays put while those edges move, so its depth changes by that edge's shift.", "The level (+1/−1) is where those two charges cross, but the charge 0 may be stable between them, since the search for a trapped electron found only one that has at most a quarter of its orbital on any one atom, and whose depth this method can't give. The charge of −1 may not be stable at all, since the state at a charge of 0 may lie lower.", "At a charge of +1, it has 2 Si at 2.41 Å and 1 Cu at 2.48 Å, where P had 2 Si at 2.27 Å and 1 Cu at 2.32 Å. At a charge of −1, it has 1 Si at 2.31 Å and 1 Cu at 2.81 Å, where P had 2 Si at 2.27 Å and 1 Cu at 2.32 Å (of which 1 Si is now 3.18 Å away), and lies 0.9 Å off the site.", "These energies put the crystal 9 meV per atom above its competing phases of other formulas, which is within the functional's error, so it is taken as level with them, which narrows the chemical potentials' range or fixes them.", "These further numbers aren't settled. A state at a charge of 0 isn't counted, since a carrier might trap itself more deeply. If it is counted, then by r²SCAN's own states, at +1, 0 and −1, the metastable (+1/0) lies 0.05 eV below the conduction-band bottom. At a charge of 0 the search for a trapped electron found one that is bound by 0.18 eV, but only 18% of it lies on its leading atom. The distortion that traps the electron costs 0.65 eV, so that its light would peak at 0.30 eV.", "The remaining notes are on the crystal's structure and ground state.", "At its size, the gap in r²SCAN is typically 20 to 40% too narrow, by our tests, and can be under half the real one."]}, "run_times": {"this_property": ["Our DFT code, r²SCAN single point (14 atoms, 40 k-points): 11 s on 4 vCPUs (AMD EPYC).", "Our DFT code, HSE06 single point with band energies (14 atoms, 48 k-points, bands at 2 k-points): 2.7 min on 16 vCPUs (AMD EPYC).", "Our DFT code, r²SCAN single point with band energies (14 atoms, 81 k-points, bands at 4 k-points): 10 s on 4 vCPUs (AMD EPYC).", "Our DFT code, r²SCAN DFPT Γ-point phonons, permittivity and Born charges with their ground state (14 atoms, 90 k-points, further k-points of its own for the field's response): 2.5 min on 16 vCPUs (AMD EPYC).", "pydefect, finite-size charge corrections, 17 runs: 2 to 4 s each on 4 vCPUs, summing to 46 s.", "Its runs, timed or not, include those on the perfect crystal, and any on an element, but not those behind its hull of competing phases."]}}